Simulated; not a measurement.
{"formula": "PmAlH6", "space_group": "R-3m", "property": "band gap", "method": {"name": "HSE06, without phonons or spin–orbit coupling", "program": "our DFT code", "known_error": "In our tests on six semiconductors with 4f electrons in the core, HSE06's gap was narrower than the measured one, mostly an edge of absorption, by 0.35 eV on average and by up to 0.6."}, "notes": ["HSE06's band edges were sought on its k-mesh, at points where the ground state's bands lie at or near their edges, and where its own levels pointed to a narrower gap. So a place that symmetry doesn't fix is usually taken from those bands, and is only rough.", "Real 4f levels can lie within the gap, and absorb light below it.", "Coordinates of k are in the reciprocal axes of the conventional cell.", "The remaining notes are on the crystal's structure and ground state.", "Pm is calculated as trivalent, with its 4f electrons held in the core, so their moment and levels are left out. Its PAW file is pslibrary's, regenerated with an added f projector that was set by agreement with VASP."], "structure": {"cell": {"a": 6.385, "c": 6.141}, "sites": [["Pm", "3a", 0, 0, 0], ["Al", "3b", 0, 0, 0.5], ["H", "18h", 0.1197, 0.8803, 0.6774]], "relaxed_in": "r²SCAN", "starting_structure": "a calculated one, made by putting other elements into a structure from the Materials Project or the Crystallography Open Database and relaxing it with the learned potential PET-OMat"}, "values": {"band_gap_eV": 3.03, "gap_type": "indirect", "valence_top_at": "zone-boundary point k = (0.5, 0, 0.5)", "conduction_bottom_at": "Γ", "least_direct_gap_eV": 3.77, "least_direct_gap_at": "near k = (0.37, 0.37, 0)"}, "ground_state": {"method": "r²SCAN", "program": "our DFT code", "energy_above_hull_meV_per_atom": 0, "band_gap_eV": 2.54, "magnetic_order_without_4f_moments": "none"}, "run_times": {"this_property": ["Our DFT code, HSE06 single point with band energies (8 atoms, 128 k-points, bands at 3 k-points): 21 s on 16 vCPUs (Intel Xeon)."]}}